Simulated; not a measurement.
{"formula": "BaSc2F8", "space_group": "C2", "property": "band gap", "method": {"name": "HSE06, without phonons or spin–orbit coupling, but for the values that name the coupling", "program": "dft"}, "notes": ["HSE06's band edges were sought on its k-mesh, at points where the ground state's bands lie at or near their edges, and where its own levels pointed to a narrower gap. So a place that symmetry doesn't fix is usually taken from those bands, and is only rough.", "Coordinates of k are in the reciprocal axes of the conventional cell."], "caution": "The crystal's structure or ground state is in some doubt; see the notes after the results.", "values": {"band_gap_eV": 8.87, "gap_type": "indirect, but nearly direct", "valence_top_at": "zone-boundary point k = (0, 0, 0.5)", "conduction_bottom_at": "near k = (1, 0, −0.35)", "least_direct_gap_eV": 8.89, "least_direct_gap_at": "near k = (0.15, 0, 0.35)", "band_gap_with_spin_orbit_eV": 8.87}, "structure": {"cell": {"a": 14.132, "b": 4.801, "c": 4.908, "beta": 100.45}, "sites": [["Ba", "2a", 0, 0, 0], ["Sc", "4c", 0.1909, 0.6351, 0.7115], ["F", "4c", 0.0836, 0.4651, 0.8593], ["F", "4c", 0.0965, 0.8905, 0.5067], ["F", "4c", 0.2002, 0.3684, 0.4047], ["F", "4c", 0.2013, 0.9147, 0.0374]], "relaxed_in": "r²SCAN", "starting_structure": "a calculated one from the Alexandria database"}, "ground_state": {"method": "r²SCAN", "program": "dft", "energy_above_hull_meV_per_atom": 23, "band_gap_eV": 7.08, "magnetic_order": "none"}, "notes_on_the_results": {"notes": ["Spin–orbit coupling doesn't change the gap in r²SCAN on this structure, and so is taken not to change HSE06's.", "The remaining notes are on the crystal's structure and ground state.", "Another structure of this formula, one built by analogy with a form of BaY₂F₈, in space group C2/m, lies 7 meV per atom below the crystal."], "on_the_method": {"known_error": "In our tests on 19 halides to which it gave over 6 eV, HSE06 was 2 eV narrower than the measured gap on average."}}, "run_times": {"this_property": ["HSE06 single point with band energies (11 atoms, 36 k-points, bands at 5 k-points): 25 s on 16 vCPUs (AMD EPYC).", "r²SCAN+SOC single point with band energies (11 atoms, 60 k-points, with a search for the band edges over many further k-points): 29 s on 16 vCPUs (AMD EPYC).", "Together these used 14 vCPU-minutes.", "Of these, the runs added for a study of the band edges with spin–orbit coupling (methods run: r²SCAN+SOC) used 7.7 vCPU-minutes.", "A calculation may also rest on runs that weren't added for it."]}}